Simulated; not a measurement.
{"property": "binding energies and charge levels of a defect pair", "host": "4H-SiC", "formula": "SiC", "space_group": "P6_3mc", "defect": "Al on a site of Si next to B on a site of Si", "symbol": "Al_Si–B_Si", "method": "The defects' values and the gaps are calculated by DFT, and not measured. The main ones are the hybrid HSE06's, with r²SCAN's beside them where those were obtained. The program is the DFT code, a plane-wave PAW code, at 420 eV, with one mean-value k-point in each supercell. In every functional the cell is held at r²SCAN's lattice, and the host's sites and the distances between them are r²SCAN's. At each charge r²SCAN relaxed many starts in the small cell (sites, bonds made or broken, spins and random moves), and the best of those in the main cell. HSE06 then relaxed the best few at the charges that might be stable, with further starts where a carrier might settle on one atom. In the main cell the lowest states' energies add r²SCAN's change from that k-point to a 2×2×2 mesh. Charged cells have Kumagai and Oba's correction (Phys. Rev. B 89, 195205), by our own code, with the static permittivity. Band edges are the perfect crystal's in the same functional, a hybrid's from a coarse mesh plus r²SCAN's change to a fine one, and they aren't shifted to the measured gap. As a check of the size, r²SCAN's lowest structures were relaxed again in the large cell. There is no spin–orbit coupling, dispersion term or vibrational energy. Each run's spin is collinear and fixed. Open shells with no net spin were tried only on dangling bonds in a covalent crystal, or where some moments had turned over by themselves. Holes on separate anions were mostly tried only with parallel spins, so their net spin is undecided.", "known_error": "Against 60 measured levels of pairs, most of them in Si and none a deep one in an oxide, this method's HSE06 missed by 0.09 eV on average and by at most 0.42, so close levels or spins may be in the wrong order, and 14 of the 60 came out metastable or at or beyond a band's edge. Against 18 measured binding energies HSE06 missed by 0.21 eV on average and by at most 0.74, nearly always binding too strongly. Other functionals' values weren't checked against measurements. Levels in wide-gap oxides and nitrides are probably less sure, since they move with the share of exact exchange. The large cell moved about 95% of r²SCAN's levels and bindings by 0.09 eV or less, though it tends to move a layered host's further. Searching 61 defects again, with three times the random moves, found a lower state in HSE06 for 5 of them, by 0.2 to 0.5 eV, and at 7 of 183 stable charges.", "definitions": "The two parts are nearest neighbours of their kinds of site, and an interstitial lies beside its partner or on an atom beside it. A binding energy is the separate parts' energy less the pair's, so it's positive where they attract. At a fixed charge the parts share it in the cheapest way that their counted states allow, which may leave a hole (h⁺) or an electron (e⁻) to the crystal. At a given Fermi level each has its own stable charge, and electrons come and go at that level. A neutral defect is the lowest of its neutral state and its charged ones with their carriers given to the crystal, at the band's edge or self-trapped. Each charge has the lowest sites, shape and spin that were found for it, so a level may join states on unlike sites. Levels are thermodynamic. Stable charges, structures and unlabelled values are HSE06's. A level at or just beyond an edge is of a localised state, and may lie inside the real gap, above all where HSE06's is too narrow. Another functional's values are for the same charges, from its own valence band, and may lie outside its own gap. They're left out where no such state was obtained in it, or its lowest isn't counted. A state isn't counted if a carrier has over 30% of its weight spread on the far half of the atoms, so shallow, hydrogen-like levels are missing, and such a donor or acceptor shows as charged across the gap. Nor is one in which the host breaks down at an extreme charge, by joining its anions with more holes than the parts bring or by further atoms leaving their sites, though most that have a milder charge's shape do count, as do most pairs with v_O at +2. Such states weren't searched in full. A state's energy is its cell's less the perfect cell's, with its electrons exchanged at the valence band's top and no reservoir for its atoms. Its nearest atoms are in Å from its middle. An atom's moment is the spin in its share of the cell, which can be a neighbour's dangling bond's. A small v is a vacancy.", "notes_with_values_in_HSE06_unless_they_name_another_method": [], "band_gap_eV": {"HSE06": 3.14, "r2SCAN": 2.6}, "binding_energies": {"at_fixed_charge": [{"reaction": "Al_Si(0) + B_Si(0) → Al_Si–B_Si(0)", "binding_eV": {"HSE06": 0.43}}, {"reaction": "Al_Si(-1) + B_Si(0) → Al_Si–B_Si(-1)", "binding_eV": {"HSE06": 0.21}}, {"reaction": "Al_Si(-1) + B_Si(-1) → Al_Si–B_Si(-2)", "binding_eV": {"HSE06": -0.48, "r2SCAN": -0.47, "r2SCAN_in_the_large_cell": -0.47}}], "by_fermi_level_in_HSE06": [{"fermi_level": "the valence band's top", "reaction": "Al_Si(0) + B_Si(0) → Al_Si–B_Si(0)", "binding_eV": {"HSE06": 0.43}}, {"fermi_level": "mid-gap", "reaction": "Al_Si(-1) + B_Si(-1) → Al_Si–B_Si(-2)", "binding_eV": {"HSE06": -0.48}}, {"fermi_level": "the conduction band's bottom", "reaction": "Al_Si(-1) + B_Si(-1) → Al_Si–B_Si(-2)", "binding_eV": {"HSE06": -0.48}}], "between_neutral_defects_in_HSE06": {"binding_eV": {"HSE06": 0.43}, "with_their_carriers_in_the_crystal": []}}, "stable_charges_in_HSE06": [0, -1, -2], "charge_transition_levels": [{"transition": "(0/-1)", "above_valence_band_eV": {"HSE06": 0.39, "r2SCAN": 0.19, "r2SCAN_in_the_large_cell": 0.14}, "below_conduction_band_in_HSE06_eV": 2.75}, {"transition": "(-1/-2)", "above_valence_band_eV": {"HSE06": 0.98, "r2SCAN": 0.7, "r2SCAN_in_the_large_cell": 0.69}, "below_conduction_band_in_HSE06_eV": 2.16}], "parts_alone": {"Al_Si": {"stable_charges_in_HSE06": [0, -1], "charge_transition_levels": [{"transition": "(0/-1)", "above_valence_band_eV": {"HSE06": 0.16}, "below_conduction_band_in_HSE06_eV": 2.98}]}, "B_Si": {"stable_charges_in_HSE06": [0, -1], "charge_transition_levels": [{"transition": "(0/-1)", "above_valence_band_eV": {"HSE06": 0.29}, "below_conduction_band_in_HSE06_eV": 2.85}], "levels_at_or_just_beyond_an_edge_in_HSE06": [{"transition": "(+1/0)", "above_valence_band_eV": {"HSE06": -0.08}, "below_conduction_band_in_HSE06_eV": 3.22}]}}, "states": [{"method": "HSE06, with r²SCAN's change to the finer mesh in its energy", "charge": 0, "stable_for_fermi_levels_eV": [0.0, 0.39], "net_spin_μB": 0, "structure": "One Al lies on a 4-fold site of Si, with 4 C at 1.97 to 2.05 Å. One B lies 0.44 Å from a 4-fold site of Si, with 3 C at 1.59 to 1.65 Å. Those two atoms are 3.19 Å apart.", "energy_eV": {"HSE06": 583.559}, "of_which_Kumagai_Oba_correction_eV": 0, "nearest_atoms": ["Al 0.00 1.09 1.17", "B 0.00 -1.09 -1.17", "C 0.00 -0.82 0.40", "C -1.42 -1.51 -1.88", "C 1.42 -1.51 -1.88", "C -1.62 2.04 0.58", "C 1.62 2.05 0.58", "C 0.00 1.10 3.17", "C 0.00 1.38 -2.00"], "next_state_found": {"method": "HSE06, with r²SCAN's change to the finer mesh in its energy", "higher_by_eV": {"HSE06": 0.06}, "net_spin_μB": 0, "structure": "One Al lies on a 4-fold site of Si, with 4 C at 1.95 to 2.16 Å. One B lies 0.32 Å from a 4-fold site of Si, with 3 C at 1.61 to 1.67 Å. Those two atoms are 2.84 Å apart."}}, {"method": "HSE06, with r²SCAN's change to the finer mesh in its energy", "charge": -1, "stable_for_fermi_levels_eV": [0.39, 0.98], "net_spin_μB": 1, "structure": "One Al lies on a 4-fold site of Si, with 4 C at 1.97 to 2.02 Å. One B lies 0.42 Å from a 4-fold site of Si, with 3 C at 1.60 to 1.66 Å. Those two atoms are 3.14 Å apart. Its largest moments, in μB, are 0.61 on C.", "energy_eV": {"HSE06": 583.947}, "of_which_Kumagai_Oba_correction_eV": 0.242, "nearest_atoms": ["Al 0.00 1.07 1.15", "B 0.00 -1.07 -1.15", "C 0.00 -0.82 0.42", "C 1.42 -1.52 -1.87", "C -1.42 -1.53 -1.87", "C -1.62 2.04 0.58", "C 1.62 2.04 0.58", "C 0.00 1.10 3.17", "C 0.00 1.30 -1.97"], "next_state_found": {"method": "HSE06, with r²SCAN's change to the finer mesh in its energy", "higher_by_eV": {"HSE06": 0.05}, "net_spin_μB": 1, "structure": "One Al lies on a 4-fold site of Si, with 4 C at 1.95 to 2.11 Å. One B lies on a 4-fold site of Si, with 4 C at 1.68 to 1.85 Å. Those two atoms are 3.03 Å apart. Its largest moments, in μB, are 0.39 on C and 0.15 on C."}}, {"method": "HSE06, with r²SCAN's change to the finer mesh in its energy", "charge": -2, "stable_for_fermi_levels_eV": [0.98, 3.14], "net_spin_μB": 0, "structure": "One Al lies on a 4-fold site of Si, with 4 C at 1.98 to 2.00 Å. One B lies on a 4-fold site of Si, with 4 C at 1.71 to 1.79 Å. Those two atoms are 3.03 Å apart.", "energy_eV": {"HSE06": 584.923}, "of_which_Kumagai_Oba_correction_eV": 0.812, "nearest_atoms": ["Al -1.52 -0.01 0.01", "B 1.52 0.01 -0.01", "C 0.15 0.86 -0.60", "C 2.97 0.82 -0.58", "C 1.51 -1.68 -0.58", "C 1.51 -0.01 1.79", "C -1.57 -1.87 -0.65", "C -1.57 -0.01 1.99", "C -3.17 0.91 -0.65"], "next_state_found": {"method": "HSE06", "higher_by_eV": {"HSE06": 0.05}, "net_spin_μB": 0, "structure": "One Al lies on a 4-fold site of Si, with 4 C at 1.97 to 1.99 Å. One B lies on a 4-fold site of Si, with 4 C at 1.71 to 1.78 Å. Those two atoms are 3.04 Å apart."}}], "search": {"charges_tried": [-4, -3, -2, -1, 0, 1, 2, 3, 4], "r2SCAN_relaxations_in_the_small_cell": 494, "r2SCAN_relaxations_in_the_main_cell": 41, "HSE06_relaxations": 13}, "host_crystal": {"lattice": "relaxed in r²SCAN", "primitive_cell_Å": ["3.0775 0.0000 0.0000", "-1.5388 2.6652 0.0000", "0.0000 0.0000 10.0765"], "atoms_Å": ["Si 0.0000 0.0000 10.0762", "Si 0.0000 0.0000 5.0380", "Si 0.0000 1.7768 2.5194", "Si 1.5388 0.8884 7.5577", "C 0.0000 0.0000 1.8885", "C 0.0000 0.0000 6.9268", "C 0.0000 1.7768 4.4143", "C 1.5388 0.8884 9.4526"], "static_permittivity_in_r2SCAN_xx_yy_zz": [9.7, 9.7, 10.4], "supercells": {"small": {"atoms": 96, "nearest_image_Å": 10.7}, "main": {"atoms": 160, "nearest_image_Å": 12.3, "matrix": [[0, 4, 0], [2, -1, -1], [-5, -2, 0]], "k_point": [0.188, 0.145, 0.25]}, "large": {"atoms": 320, "nearest_image_Å": 15.9}}}, "run_times": ["search of many r²SCAN relaxations, four at a time, in the small cell, 13 runs (96 atoms): 552 to 1,223 s each on 16 vCPUs (AMD EPYC).", "r²SCAN relaxation, in the main cell, 42 runs: 27 to 162 s each on 8 vCPUs (AMD EPYC, Intel Xeon).", "HSE06 band edges, in the primitive cell (8 atoms): 8 s on 32 vCPUs (AMD EPYC).", "r²SCAN band edges, in the primitive cell, 2 runs (8 atoms): 6 to 10 s each on 32 vCPUs (AMD EPYC).", "HSE06 relaxation, in the main cell, 14 runs: 5 to 13 s each on one H100.", "r²SCAN single point, in the main cell on 2×2×2 k-points, 24 runs: 33 to 143 s each on 16 vCPUs (AMD EPYC, Intel Xeon).", "r²SCAN single point, in the main cell, 9 runs: 22 to 59 s each on 8 vCPUs (AMD EPYC, Intel Xeon).", "r²SCAN relaxation, in the large cell: 31 s on 32 vCPUs (AMD EPYC).", "r²SCAN relaxation, in the large cell, 3 runs: 4 to 7 s each on one H100."]}